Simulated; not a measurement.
{"formula": "Rb3Sc2PaS6", "space_group": "C2/m", "property": "orbital make-up of the electronic states", "method": {"name": "r²SCAN+rVV10, with Löwdin's projections of the states", "program": "our DFT code", "known_error": "In our tests on 61 crystals, our DFT code and VASP agreed within 0.05 eV on a centre and 1 point on a share nine times in ten, but another choice of orbitals often changes a share by 10 to 60% of itself, and typically moves a centre by 0.1 eV, or by 0.3 for an early metal's d and 0.7 for a metal's p."}, "notes": ["Our DFT code projects the states on free atoms' orbitals, made orthogonal by Löwdin's method, and our own script averages over energy, so counts and shares are approximate.", "A shell's centre is the mean energy of the middle 80% of its filled states, over all its element's atoms, and its marks are the means around their 10% and 90% points. Its count includes its share of the bonds, so a formally empty shell has one too.", "Energies are from the Fermi level, and states are counted down to −12 eV, or −17 for Rb 4p, Sc 3d, Pa 6d and S 3p. A shell may have gaps between its marks, so its centre is a mean and needn't be a level. Weight in a distant band can pull a mark far out, and the centre too.", "In reality the 5f states of Pa are much changed by spin–orbit coupling and by correlation, which are left out, so their figures are only a rough guide.", "Densities of states are of both spins, and are converged to about 5%, except beside narrow peaks and in dips. Those at the Fermi level are averaged over about 0.1 eV, so beside a steep edge they take in its tail.", "The empty d shell of Rb isn't projected on, though those of Ca, Sr and Ba are. So the other atoms' figures take in part of that weight, and can read up to about a fifth higher than they would beside one of those three.", "The rest of the states lies in shells that aren't named, such as most elements' outer s, or in no orbital, as between the atoms. Most metals' empty p shells aren't projected on, so their neighbours' counts and shares take in part of that weight.", "The d shells of Sc and Pa are wide enough to take in part of the neighbours' states, so their weight in the filled states and at the Fermi level can be too high.", "These states are calculated without spin–orbit coupling, which would split Rb 4p.", "The remaining notes are on the crystal's structure and ground state.", "Few compounds of Pa have been made, so a missing competing phase is likelier than usual.", "A partly filled 5f shell has several states in r²SCAN, and a calculation can end in one that is up to 0.1 eV per atom above the lowest, with another gap and another ranking of the magnetic orders.", "r²SCAN puts the filled 5f levels of protactinium too high and the empty ones too low, which can close a gap.", "r²SCAN+rVV10 can give a metal moments that are too large, or that the real one lacks, and can choose the wrong order."], "caution": "The crystal's structure or ground state is in some doubt; see the notes after the results.", "structure": {"cell": {"a": 6.774, "b": 11.733, "c": 7.94, "beta": 106.54}, "sites": [["Rb", "2a", 0, 0, 0], ["Rb", "4g", 0, 0.3349, 0], ["Sc", "4h", 0, 0.1668, 0.5], ["Pa", "2d", 0, 0.5, 0.5], ["S", "4i", 0.2188, 0, 0.6897], ["S", "8j", 0.2357, 0.3278, 0.6903]], "relaxed_in": "r²SCAN+rVV10", "starting_structure": "a calculated one from the Alexandria database"}, "values": {"filled_shells": {"Rb 4p": {"electrons_per_atom": 6.0, "centre_eV": -12.96, "lower_mark_eV": -13.7, "upper_mark_eV": -12.7}, "Sc 3d": {"electrons_per_atom": 1.6, "centre_eV": null, "lower_mark_eV": null, "upper_mark_eV": -0.3}, "Pa 6d": {"electrons_per_atom": 2.5, "centre_eV": null, "lower_mark_eV": null, "upper_mark_eV": -2.7}, "Pa 5f": {"electrons_per_atom": 1.8, "centre_eV": -1.75, "lower_mark_eV": -4.2, "upper_mark_eV": -0.4}, "S 3p": {"electrons_per_atom": 4.9, "centre_eV": -4.3, "lower_mark_eV": -5.5, "upper_mark_eV": -3.3}}, "states_at_the_fermi_level_per_eV_per_atom": 0.45, "mean_states_per_eV_per_atom_in_ranges_from_the_fermi_level": {"−1.5 to 0 eV": 0.11, "−0.3 to 0 eV": 0.26, "0 to 0.3 eV": 0.81, "0 to 1.5 eV": 1.03}, "shares_at_the_fermi_level_percent": {"Sc 3d": 46, "Pa 5f": 27, "Pa 6d": 11, "S 3p": 5, "the rest": 11}, "states_at_the_fermi_level_per_eV_per_atom_of_its_element": {"Sc 3d": 1.25, "Pa 6d": 0.58, "Pa 5f": 1.49, "S 3p": 0.048}}, "ground_state": {"method": "r²SCAN+rVV10", "program": "our DFT code", "energy_above_hull_meV_per_atom": 29, "magnetic_order": "antiferromagnetic"}, "notes_on_the_results": {"notes": ["Part of Sc 3d lies far down, among the s bands, which pull its lower mark down to −9.8 eV, and can pull its centre too, which comes out at −4.05 eV, so neither is given as a value.", "Part of Pa 6d lies far down, among the s bands, which pull its lower mark down to −14.3 eV, and can pull its centre too, which comes out at −6.28 eV, so neither is given as a value.", "Within 1.5 eV of the Fermi level the density of states, per eV and atom and averaged over about 0.1 eV, is highest (2.20) at +1.05 eV. It stays above half of that from +0.83 to +1.18 eV. Unaveraged, it is under 0.002, as in a gap or a very light band, from about −2.88 to −0.63 eV.", "The remaining notes are on the crystal's structure and ground state.", "The ground state's moments on protactinium are the spins alone, without the orbital moments that spin–orbit coupling brings. The real moments on protactinium, and their order, may be quite different, or they may vanish."]}, "run_times": {"this_property": ["Our DFT code, r²SCAN+rVV10 single point with density of states (24 atoms, 108 k-points, 605-point k-mesh for the density of states, spin-polarised): 5.0 min on 16 vCPUs (Intel Xeon)."]}}